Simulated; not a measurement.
{"formula": "SrCa2MnCl8", "space_group": "P2/m", "property": "refractive index and optical absorption", "method": {"name": "r²SCAN+U+rVV10 by independent particles, moved to HSE06's gap, without excitons, local fields, phonons or spin–orbit coupling", "program": "dft", "known_error": "We have no test on magnets, and in our tests on 54 other crystals with direct gaps over 1.2 eV, it missed the refractive index measured below the gap by 3% on average."}, "notes": ["In a magnet one shift for all transitions is crude, and those within an ion's own shell, which colour many such crystals, are missing.", "The onsets share the error of HSE06's gap. We have no test on such salts of divalent manganese, and in our tests on ten ionic halides without moments, to which it gave 4 to 6 eV, HSE06 was 1.1 to 2.6 eV narrower than the measured band gap.", "The remaining notes are on the crystal's structure and ground state.", "In our tests on five chlorides and bromides, the gap in r²SCAN with a U was up to 1.5 eV too narrow.", "r²SCAN+U+rVV10 can choose the wrong magnetic order, or give one to a crystal that really has none."], "caution": "The crystal's structure or ground state is in some doubt; see the notes after the results.", "values": {"refractive_index_at_long_wavelengths": 1.7, "electronic_permittivity": 2.89, "refractive_index_at_589_nm": 1.72, "refractive_index_at_589_nm_by_polarisation": {"at 12° from a": 1.71, "at 11° from c": 1.72, "along b": 1.74}, "birefringence_at_long_wavelengths": 0.023, "birefringence_at_589_nm": 0.024, "abbe_number": 44, "onset_of_direct_absorption_at_1_per_μm_eV": 6.31, "onset_above_band_gap_eV": 0.65, "onset_of_direct_absorption_at_10_per_μm_eV": 6.65, "direct_absorption_at_589_nm_per_μm": 0, "efficiency_of_an_ideal_solar_cell_0.5_μm_thick_by_direct_absorption_percent": 0.0}, "structure": {"cell": {"a": 6.139, "b": 8.23, "c": 6.409, "beta": 90.35}, "sites": [["Sr", "1a", 0, 0, 0], ["Ca", "2l", 0.5, 0.2607, 0.5], ["Mn", "1b", 0, 0.5, 0], ["Cl", "2m", 0.2676, 0, 0.6405], ["Cl", "2n", 0.2499, 0.5, 0.6726], ["Cl", "4o", 0.236, 0.2769, 0.156]], "relaxed_in": "r²SCAN+U+rVV10 (U = 1.7 eV on Mn)", "starting_structure": "a calculated one from the Alexandria database"}, "ground_state": {"method": "r²SCAN+U+rVV10", "program": "dft", "energy_above_hull_meV_per_atom": 39, "magnetic_order": "ferromagnetic", "kind_of_order_is_decided_in_this_method": false}, "notes_on_the_results": {"notes": ["Every transition is moved up by 0.83 eV, which makes the least direct gap 5.75 eV, as in HSE06. The band gap in HSE06 is 5.66 eV, and without a phonon or the flip of a spin nothing is absorbed between the two.", "The transition across r²SCAN+U+rVV10's least direct gap, at Γ, is forbidden or nearly so: its Kane energy 2|p|²/m is under 0.01 eV. The first transition at that point whose mean Kane energy is 1 eV or more lies 0.65 eV higher.", "Direct absorption that is under 1 per μm, but can still matter in a thick piece, begins at the least direct gap of 5.75 eV.", "Some polarisation reaches 1 per μm at 6.26 eV, and at 6.41 eV all of them do, a spread of 0.15 eV. The first polarisation lies at 35° from a and the last along b, 90° apart.", "Up to 13 eV, the mean ε₂, smoothed by 0.1 eV, has peaks of 4.1 at 8.7 eV and 4.2 at 10.1 eV.", "The remaining notes are on the crystal's structure and ground state.", "The magnetic order is undecided, since the lowest states are too close to rank with confidence.", "The gap depends on the order: in r²SCAN+U+rVV10 and on the same k-points, another state, with opposed spins and no net moment, has a gap that is 0.13 eV wider."]}, "run_times": {"this_property": ["HSE06 single point with band energies (12 atoms, 3×3×3 k-mesh, bands at 8 k-points, spin-polarised): 27 s on 16 vCPUs (AMD EPYC).", "r²SCAN+U+rVV10 single point with independent-particle optics (12 atoms, 108 k-points, 132 bands, k·p interpolation between the k-points, spin-polarised): 57 s on 16 vCPUs (Intel Xeon).", "r²SCAN+U+rVV10 single point with independent-particle optics (12 atoms, 108 k-points, 1 k-point for the optics, 53 empty bands, spin-polarised): 43 s on 16 vCPUs (Intel Xeon).", "Together these used 34 vCPU-minutes."]}}